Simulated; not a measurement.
{"formula": "C9H16N2O7S", "space_group": "P2_1", "property": "Bader charges", "method": {"name": "r²SCAN+rVV10, with Bader's analysis of the density", "program": "our DFT code", "known_error": "In our tests on over 100 crystals, our DFT code's and VASP's mean charges of an element differed by 0.01 e in the median, and by about 0.3 e at most, in perchlorates, where our DFT code's match a calculation with all the electrons."}, "notes": ["Sites are numbered by element in the order of the structure's list, and are given only where an element's atoms differ by 0.05 e or more.", "A Bader charge is not an oxidation state: in a salt it's usually smaller, and in an alloy it also counts how the atoms share the space.", "Our own script averages the atoms' charges, and gives any maximum of the density on a bond between two like atoms of a non-metal or metalloid to those atoms.", "The remaining notes are on the crystal's structure and ground state.", "In a crystal of molecules, the gap in r²SCAN+rVV10 was typically 35 to 45% narrower than by G₀W₀ in our tests."], "values": {"mean_charges_e": {"C": 0.5, "H": 0.23, "O": -1.3, "N": -1.22, "S": 3.39}, "charges_of_unlike_sites_e": {"C1": -0.02, "C2": 0.03, "C3": 1.56, "C4": -0.03, "C5": 0.36, "C6": 0.31, "C7": 1.63, "C8": 0.2, "C9": 0.42, "H1": 0.04, "H2": 0.06, "H3": 0.55, "H4": 0.51, "H5": 0.63, "H6": 0.04, "H7": 0.05, "H8": 0.06, "H9": 0.06, "H10": 0.64, "H11": 0.14, "H12": 0.52, "H13": 0.07, "H14": 0.08, "H15": 0.06, "H16": 0.15, "O1": -1.26, "O2": -1.24, "O3": -1.41, "O4": -1.15, "O5": -1.23, "O6": -1.4, "O7": -1.4, "N1": -1.19, "N2": -1.25}, "mean_basin_volumes_Å3": {"C": 8.5, "H": 5.1, "O": 18.0, "N": 11.6, "S": 5.0}}, "structure": {"cell": {"a": 6.072, "b": 6.622, "c": 16.689, "beta": 99.79}, "sites": [["C", "2a", 0.0141, -0.0211, 0.4155], ["C", "2a", 0.0049, 0.6008, 0.6606], ["C", "2a", 0.0031, 1, 0.7775], ["C", "2a", 0.1517, 0.0412, 0.2838], ["C", "2a", 0.1475, 0.7574, 0.6787], ["C", "2a", 0.189, 0.0853, 0.843], ["C", "2a", 0.3, 0.8348, 0.6253], ["C", "2a", 0.336, 0.9139, 0.8167], ["C", "2a", 0.5118, 0.6251, 0.4093], ["H", "2a", 0.1097, 1.1082, 0.2237], ["H", "2a", -0.0642, 0.0485, 0.4624], ["H", "2a", 0.0084, 0.1963, 0.9268], ["H", "2a", 0.1141, 0.9584, 0.9494], ["H", "2a", 0.0461, 1.004, 0.0894], ["H", "2a", 0.1897, 0.946, 0.4385], ["H", "2a", 0.0667, 0.3324, 0.5996], ["H", "2a", 0.3211, 0.0892, 0.3104], ["H", "2a", 0.1584, 0.877, 0.2783], ["H", "2a", 0.2928, 0.9263, 0.1094], ["H", "2a", 0.2448, 0.233, 0.8251], ["H", "2a", 0.2788, 0.1586, 0.9665], ["H", "2a", 0.3499, 0.55, 0.399], ["H", "2a", 0.4154, 0.1181, 0.5267], ["H", "2a", 0.496, 0.7811, 0.3889], ["H", "2a", 0.494, 0.9567, 0.7985], ["O", "2a", 0.1456, 0.8956, 0.0781], ["O", "2a", 0.1934, 0.5324, 0.2451], ["O", "2a", 0.1628, 0.6789, 0.9131], ["O", "2a", 0.3422, 0.0318, 0.6395], ["O", "2a", 0.378, 0.7377, 0.5751], ["O", "2a", 0.4485, 0.2848, 0.0468], ["O", "2a", 0.4491, 0.5341, 0.8441], ["N", "2a", 0.1455, 0.0976, 0.9265], ["N", "2a", 0.1508, 0.8712, 0.7505], ["S", "2a", 0.381, 0.7076, 0.8881]], "relaxed_in": "r²SCAN+rVV10", "starting_structure": "a measured one from the Crystallography Open Database"}, "ground_state": {"method": "r²SCAN+rVV10", "program": "our DFT code", "energy_above_hull_meV_per_atom": 209, "magnetic_order": "none"}, "notes_on_the_results": {"notes": ["The basins leave out 5% of the cell, where the density is under 0.001 electrons per bohr³."]}, "run_times": {"this_property": ["Our DFT code, r²SCAN+rVV10 single point with Bader charges (70 atoms, 60 k-points): 37 s on 16 vCPUs (AMD EPYC)."]}}